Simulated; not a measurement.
{"formula": "Sc4ZrN5", "space_group": "Immm", "property": "optical response and colour of a metal", "method": {"name": "r²SCAN", "program": "dft", "known_error": "In our tests on 21 metals, its reflectance near 633 nm missed the measured one by 4 percentage points in the median, but by 19 to 28 in copper, TiN and AuAl₂, and in an earlier test by 38 in VN."}, "notes": ["The spectrum is that of independent particles, without local fields or spin–orbit coupling. The free electrons' damping isn't calculated, but taken as 0.1 eV. The transitions between bands are smeared by 0.1 eV, and their lifetimes, which would smooth peaks and dips, are left out.", "A reflectance is a flat surface's at normal incidence, and the colour is that of its mirror reflection in daylight. They and ε are means over polarisations. The film is free-standing and has that mean ε, and the sunlight is AM1.5G. The sphere is far smaller than the wavelength, and a value for a range is a mean over photon energy. The dip is the lowest clear local minimum from 390 to 750 nm, and its place is only rough.", "The lowest plasmon is taken as the first energy at which ε₁ rises through zero with an ε₂ under 2, or under 5 if that zero is sharp. The strongest peak of energy loss can lie far higher."], "values": {"unscreened_plasma_energy_of_free_electrons_eV": 4.23, "least_unscreened_plasma_energy_over_polarisations_eV": 3.63, "polarisation_of_plasmon_and_onset": "along b", "lowest_plasmon_eV": 1.61, "interband_onset_eV": 0.46, "width_of_clear_window_above_plasmon_eV": 0.89, "reflectance_percent": {"450 nm": 26, "550 nm": 16, "633 nm": 7, "650 nm": 6}, "permittivity_at_633_nm": {"ε1": 3.0, "ε2": 0.49}, "dip_in_reflectance": {"wavelength_nm": 700, "reflectance_percent": 2}, "interband_ε2": {"0.5 eV": 14, "0.75 eV": 5.1, "1 eV": 1.9, "1.25 eV": 0.92, "1.5 eV": 0.5, "2 eV": 0.24, "3 eV": 5.1, "5 eV": 6.1}, "colour_CIELAB": {"L*": 46, "a*": -7, "b*": -20, "C*": 21}, "sunlight_absorbed_by_an_opaque_piece_percent": 56, "daylight_through_a_10_nm_film_percent": 88, "width_of_hyperbolic_range_eV": 0.0, "absorption_of_a_small_sphere_in_water_um2_per_um3": {"400 to 700 nm": 4.1, "700 to 1350 nm": 28}, "mean_interband_ε2_from_800_to_2500_nm": 3.6}, "structure": {"cell": {"a": 3.193, "b": 4.508, "c": 15.97}, "sites": [["Sc", "4i", 0, 0, 0.2013], ["Sc", "4i", 0, 0, 0.3977], ["Zr", "2a", 0, 0, 0], ["N", "2d", 0.5, 0, 0.5], ["N", "4j", 0.5, 0, 0.0994], ["N", "4j", 0.5, 0, 0.2999]], "relaxed_in": "r²SCAN", "starting_structure": "a calculated one from the Alexandria database"}, "ground_state": {"method": "r²SCAN", "program": "dft", "energy_above_hull_meV_per_atom": 4, "magnetic_order": "none"}, "notes_on_the_results": {"notes": ["The free electrons' plasma energy is 4.23 eV (4.4 along a, 4.5 along b and 3.6 along c). The plasmon is given for light polarised along b, where the crystal conducts best. With the transitions between bands, the lowest plasmon lies at 1.61 eV, where that polarisation's ε₁ rises through zero and ε₂, with the free electrons' part, is 0.70. By axis, the lowest plasmons are: 1.67 eV along a, 1.61 eV along b and 1.67 eV along c.", "For light polarised along b, the ε₂ of the transitions between bands first reaches 1 at 0.46 eV. It stays under 1 from the plasmon up to 2.49 eV, which is a clear window of 0.89 eV.", "At 633 nm, depending on the polarisation, it reflects 6% along a, 9% along b and 7% along c, a contrast of 2 points by the unrounded values.", "Between 0.5 and 5 eV, a small sphere of it in water absorbs with its most prominent peak at 1.41 eV, where its cross-section for each volume is 110 μm² per μm³ and ε is −3.6 + 0.96i for the polarisation that absorbs most. The sphere's plasmon needs ε₁ near −3.5 and a small ε₂.", "From 1.61 eV to 1.66 eV, ε₁ is negative for one polarisation and positive for another. But to count as hyperbolic it has to be larger in size than ε₂ in both, and no such range is 0.05 eV wide. Within that stretch it comes nearest at 1.64 eV, where ε is −0.32 + 0.60i along a, 0.38 + 0.66i along b and −0.30 + 1.1i along c."]}, "run_times": {"this_property": ["r²SCAN single point with independent-particle optics (10 atoms, 560 k-points, 63 empty bands): 31 min on 4 vCPUs (AMD EPYC)."]}}